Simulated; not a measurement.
{"formula": "Sr2MnPt3Sn4", "space_group": "P-4m2", "property": "Mössbauer parameters", "of": {"nucleus": "119Sn"}, "method": {"name": "r²SCAN", "program": "dft", "known_error": "In our tests its isomer shifts missed 27 measured ones by 0.12 mm/s on average, and its splittings were typically a quarter off, and too large for tin(II)."}, "notes": ["The parameters are for atoms at rest. Velocities are for the γ ray of 23.87 keV. The splitting has the sign of eQVzz, for the excited level's tabulated quadrupole moment Q of −132 mb (Stone, IAEA, INDC(NDS)-0833, 2021). A site's number counts its element's sites in the structure's order.", "The hyperfine field rests on the calculated magnetic order, leaves out its orbital and dipolar parts, and isn't given as a value. At Sb in Pd₂MnSb it was 15% too large (Phys. Rev. C 13, OSTI 7362589).", "The isomer shift is against CaSnO₃ or SnO₂, from the density at the nucleus by a straight line that is fitted to the measured shifts of 27 sites. How well it ranks similar crystals hasn't been tested.", "Spin–orbit coupling is left out, which can move the gradients at and beside Pt and Sn. In our tests it moved some heavy elements' by next to nothing, and Bi's in Bi₂Se₃ by over half.", "The gradients are those of the magnetic state, whose order, uneven filling of the orbitals or slight distortion can give a site a gradient or an asymmetry that the structure's symmetry forbids.", "The remaining notes are on the crystal's structure and ground state.", "r²SCAN can give a metal moments that are too large, or that the real one lacks, and can choose the wrong order."], "caution": "The crystal's structure or ground state is in some doubt; see the notes after the results.", "values": {"sites": {"Sn1": {"isomer_shift_mm_per_s": 1.7, "quadrupole_splitting_mm_per_s": 0.67, "Vzz_1e21_V_per_m2": -8.08, "asymmetry": 0, "Vzz_axis": "along c", "contact_hyperfine_field_T": null}, "Sn2": {"isomer_shift_mm_per_s": 1.69, "quadrupole_splitting_mm_per_s": 0.85, "Vzz_1e21_V_per_m2": -10.3, "asymmetry": 0, "Vzz_axis": "along c", "contact_hyperfine_field_T": null}, "Sn3": {"isomer_shift_mm_per_s": 1.73, "quadrupole_splitting_mm_per_s": 0.61, "Vzz_1e21_V_per_m2": -7.21, "asymmetry": 0.29, "Vzz_axis": "at right angles to c", "contact_hyperfine_field_T": null}}, "mean_isomer_shift_mm_per_s": 1.71}, "structure": {"cell": {"a": 4.591, "c": 11.092}, "sites": [["Sr", "2g", 0, 0.5, 0.2479], ["Mn", "1a", 0, 0, 0], ["Pt", "1b", 0.5, 0.5, 0], ["Pt", "2g", 0, 0.5, 0.6259], ["Sn", "1c", 0.5, 0.5, 0.5], ["Sn", "1d", 0, 0, 0.5], ["Sn", "2g", 0, 0.5, 0.8673]], "relaxed_in": "r²SCAN", "starting_structure": "a calculated one from the Alexandria database"}, "ground_state": {"method": "r²SCAN", "program": "dft", "energy_above_hull_meV_per_atom": 53, "magnetic_order": "ferromagnetic", "kind_of_order_is_decided_in_this_method": false}, "notes_on_the_results": {"notes": ["At Sn1 the calculation gives a contact hyperfine field of −4.4 T, counted as positive along the crystal's net spin moment.", "At Sn2 the calculation gives a contact hyperfine field of −5.8 T, counted as positive along the crystal's net spin moment.", "At Sn3 the calculation gives a contact hyperfine field of −15.3 T, counted as positive along the crystal's net spin moment.", "By Löwdin's projections, Sn1's valence shell holds 1.36 s and 2.71 p electrons, of which the p orbital along the axis of Vzz holds 1.01 electrons, and the two across it 0.85 each on average; Sn2's valence shell holds 1.36 s and 2.70 p electrons, of which the p orbital along the axis of Vzz holds 1.02 electrons, and the two across it 0.84 each on average; Sn3's valence shell holds 1.41 s and 3.11 p electrons, of which the p orbital along the axis of Vzz holds 1.12 electrons, and the two across it 0.99 each on average. These counts move charge from anions to cations, so they compare only between sites with like neighbours, and to about 0.03 electron. In our tests an imbalance of under 0.2 electron followed the gradient poorly. In a few test crystals an s electron was worth about +3.6 mm/s of shift, and a p electron −0.4.", "The remaining notes are on the crystal's structure and ground state.", "The magnetic order is undecided, since the lowest states are too close to rank with confidence."]}, "run_times": {"this_property": ["r²SCAN single point with electric field gradients, 2 runs (10 atoms, spin-polarised): 80 s (784 k-points) and 1.9 min (1,620 k-points) on 16 vCPUs (AMD EPYC).", "r²SCAN single point (10 atoms, 512 k-points, spin-polarised): 63 s on 16 vCPUs (AMD EPYC).", "Together these used 68 vCPU-minutes."]}}